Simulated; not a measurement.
{"formula": "ZrAuIn", "space_group": "F-43m", "property": "phonon spectrum", "method": {"name": "harmonic phonons by finite displacements in r²SCAN", "program": "The DFT code for the forces and phonopy 4.13 for the interpolation, with our own scripts for the force constants and sums", "known_error": "In our tests of r²SCAN on insulators without moments, the highest optical frequency at Γ, without any longitudinal shift, was typically 1.3% from the measured one (91 crystals) and the entropy at 298 K 1.2% (62), with nine in ten within about 6 and 4%, but one soft polar mode was 30% too low."}, "notes": ["The force constants are from frozen waves at 8 distinct wavevectors, on a superlattice that is at least 18 Å across.", "The LO–TO splitting is from Born charges and ε∞ found by perturbation theory with r²SCAN.", "The optical frequencies at Γ are without the shift of the longitudinal modes.", "The sums over the modes are given whether or not the crystal survives to each temperature, and leave out anharmonicity and thermal expansion.", "An instability between the calculated wavevectors could be missed, as could a weak one to a uniform strain.", "The Debye temperature is that of a Debye spectrum with the same mean frequency, and can lie far from the usual one, which rests on the sound waves.", "The dispersion's lines are in the reciprocal axes of the conventional cell, and run from Γ up to the wave that doubles the primitive cell. A point with * is interpolated, which is least sure for the lowest branches, and can make a real mode imaginary. At ζ = 0 the longitudinal modes have their shift for that direction.", "The values leave out spin–orbit coupling.", "The remaining notes are on the crystal's structure and ground state.", "In an intermetallic compound, boride, carbide or silicide of a transition metal, the gap in r²SCAN can be too wide as well as too narrow.", "With spin–orbit coupling a gap in r²SCAN is usually too narrow, so it needn't be nearer the real one than the gap without."], "values": {"has_imaginary_modes": false, "highest_frequency_cm-1": 201, "optical_frequencies_at_gamma_cm-1": [154, 154, 154, 175, 175, 175], "highest_longitudinal_frequency_at_gamma_cm-1": 185, "frequencies_at_zone_boundary_cm-1": {"L": [70, 70, 109, 144, 144, 149, 180, 180, 196], "X": [87, 87, 107, 124, 124, 126, 198, 198, 198]}, "dispersion_cm-1": {"(ζ, 0, 0)": {"ζ = 0": [0, 0, 0, 154, 154, 155, 175, 175, 185], "ζ = 1/4*": [31, 31, 53, 149, 149, 151, 181, 181, 184], "ζ = 1/2": [58, 58, 95, 136, 140, 140, 186, 189, 189], "ζ = 3/4*": [78, 78, 116, 119, 130, 130, 194, 195, 195], "ζ = 1": [87, 87, 107, 124, 124, 126, 198, 198, 198]}, "(ζ, ζ, 0)": {"ζ = 0": [0, 0, 0, 154, 154, 155, 175, 175, 185], "ζ = 1/4*": [37, 44, 75, 142, 150, 152, 173, 183, 192], "ζ = 1/2": [68, 77, 107, 123, 143, 155, 179, 184, 199], "ζ = 3/4*": [83, 93, 107, 109, 130, 147, 191, 192, 200], "ζ = 1": [87, 87, 107, 124, 124, 126, 198, 198, 198]}, "(ζ, ζ, ζ)": {"ζ = 0": [0, 0, 0, 154, 154, 155, 175, 175, 185], "ζ = 1/8*": [25, 25, 49, 150, 152, 152, 176, 176, 189], "ζ = 1/4": [47, 47, 89, 143, 149, 149, 178, 178, 195], "ζ = 3/8*": [64, 64, 107, 144, 146, 146, 179, 179, 197], "ζ = 1/2": [70, 70, 109, 144, 144, 149, 180, 180, 196]}}, "density_of_states": {"bin_width_cm-1": 20, "percent_of_modes": [0, 1, 3, 11, 9, 14, 13, 16, 4, 28, 2]}, "mean_frequency_cm-1": 136, "mean_frequency_by_element_cm-1": {"Zr": 166, "Au": 111, "In": 131}, "debye_temperature_of_the_mean_frequency_K": 262, "widest_gap_cm-1": 14, "branch_groups": [{"branches": 6, "range_cm-1": [0, 159], "kinetic_energy_percent": {"Au": 42, "In": 42, "Zr": 16}}, {"branches": 3, "range_cm-1": [173, 201], "kinetic_energy_percent": {"Zr": 69, "In": 16, "Au": 15}}], "zero_point_energy_meV_per_atom": 25.4, "vibrational_free_energy_meV_per_atom": {"50 K": 25, "100 K": 20, "200 K": -2, "298 K": -36, "600 K": -184, "1000 K": -439}, "vibrational_entropy_J_per_K_mol_atoms": {"50 K": 4.3, "100 K": 13.8, "200 K": 28.3, "298 K": 37.6, "600 K": 54.7, "1000 K": 67.4}, "isochoric_heat_capacity_J_per_K_mol_atoms": {"50 K": 9.0, "100 K": 18.1, "200 K": 22.9, "298 K": 24.0, "600 K": 24.7, "1000 K": 24.9}, "isochoric_specific_heat_at_298_K_J_per_g_K": 0.178, "mean_on_site_force_constant_N_per_m": {"Zr": 157, "Au": 165, "In": 127}, "rms_displacement_along_one_axis_at_298_K_Å": {"Zr": 0.069, "Au": 0.072, "In": 0.076}, "rms_displacement_along_one_axis_at_0_K_Å": {"Zr": 0.035, "Au": 0.03, "In": 0.036}}, "structure": {"cell": {"a": 6.467}, "sites": [["Zr", "4a", 0, 0, 0], ["Au", "4c", 0.25, 0.25, 0.25], ["In", "4b", 0.5, 0.5, 0.5]], "relaxed_in": "r²SCAN", "starting_structure": "a calculated one from the Materials Project"}, "ground_state": {"method": "r²SCAN", "program": "dft", "energy_above_hull_meV_per_atom": 0, "magnetic_order": "none"}, "notes_on_the_results": {"notes": ["The zone's boundary is listed only where a wave doubles the cell. The softest mode there has 66% of its kinetic energy on Au, 23% on In and 11% on Zr, and moves the atoms mostly across the wavevector. Au moves furthest."]}, "run_times": {"this_property": ["r²SCAN single point, 3 runs (3 atoms, 1,024 k-points): 6 to 22 s each on 4 vCPUs (AMD EPYC), summing to 49 s.", "r²SCAN single point, 21 runs: from 15 s (6 atoms, 512 k-points) to 39 s (12 atoms, 256 k-points) on 16 vCPUs (AMD EPYC), summing to 9.2 min.", "r²SCAN DFPT permittivity and Born charges with their ground state (3 atoms, 8×8×8 k-mesh, further k-points of its own for the field's response): 17 s on 4 vCPUs (AMD EPYC).", "phonopy, phonon spectrum and thermal properties from given force constants (3 atoms): 2 s on 4 vCPUs (Intel Xeon).", "phonopy, phonon density of states from given force constants (3 atoms): 2 s on 4 vCPUs (Intel Xeon).", "phonopy, phonon dispersion from given force constants (3 atoms): 1 s on 4 vCPUs (Intel Xeon).", "Together these used 2.5 vCPU-hours."]}}